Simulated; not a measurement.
{"formula": "TbVO4", "space_group": "I4_1/amd", "property": "relaxed structure and ground state", "method": {"name": "r²SCAN+D3", "program": "our DFT code", "in_general": "The crystal is relaxed with density functional theory in our DFT code, a plane-wave PAW code, using r²SCAN+D3, with spin. That is r²SCAN, a meta-GGA functional, with the D3(BJ) correction for dispersion forces. DFT starts from a learned potential's guess (PET-MAD or PET-OMat) where that lies near the starting structure, and from the starting structure too where the guess goes far. A few collinear magnetic orders are tried wherever a moment survives, and the relaxation keeps the starting symmetry unless such an order lowers it. All this is at 0 K, for perfectly ordered crystals, without zero-point energy, spin–orbit coupling or a Hubbard U. D3 adds an attraction between pairs of atoms, whose strength goes by their elements and their numbers of neighbours. It is used with Becke–Johnson damping and without its three-body term. D4 has one, but its pair terms differ too, since they depend on charges and have other fitted numbers. In the binding between layers, chains or molecules, that difference outweighed the triples in about half of 38 crystals that we compared. For some elements the pairs' strength can change abruptly with the number of neighbours, which put steps of up to 75 meV per atom in the energies of their measured crystals as we scaled the cells. Such steps turned up with Cr, Mn, Fe, Co, Ni, Ge, Mo, Tc, Ru, Pd, In, Sn, W, Re, Tl and Pb, though seldom with some of them.", "caveats": ["Holding 4f in the core leaves false steps in formation energy. Beyond La's own error against measurement, our sesquioxides in plain r²SCAN are bound too weakly by 0.4 eV for each Pr, 0.25 for Nd and 0.1 for Sm, and too strongly by up to 0.1 for Tb to Er and 0.2 for Tm.", "The steps are smaller in alloys. The energy above competing phases mostly cancels these steps. A frozen 4f shell overstates the lanthanides' contraction. In our r²SCAN tests against measured cells, insulators' volumes were typically 2% too large with Pr or Nd and 1 to 2% too small with Dy to Tm, against 0.5% too large with Y, La or Lu.", "Tb's filled 4f level can really lie above the anions' bands, and narrow the gap greatly. Tb₂O₃'s measured optical gap is 3.8 eV (quoted by Gillen et al., arXiv:1208.0503), while in our test HSE06 gave 5.1 with that shell frozen.", "Our PAW files hold the 4f electrons of Tb in the core, as those of a trivalent ion, so its 4f moments and levels are left out unless a method treats that shell by name."]}, "notes": ["Tb is calculated as trivalent, with its 4f electrons held in the core, so their moment and levels are left out. Its PAW file is pslibrary's, regenerated by Quantum ESPRESSO 7.5's atomic code with an added f projector that was set by agreement with VASP.", "Holding 4f in the core leaves false steps in formation energy. Beyond La's own error against measurement, our sesquioxides in plain r²SCAN are bound too weakly by 0.4 eV for each Pr, 0.25 for Nd and 0.1 for Sm, and too strongly by up to 0.1 for Tb to Er and 0.2 for Tm. Gd's and Lu's, with 4f in the valence, are 0.15 and 0.2 too weak on that scale. The steps are smaller in alloys. The energy above competing phases mostly cancels these steps. A frozen 4f shell overstates the lanthanides' contraction. In our r²SCAN tests against measured cells, insulators' volumes were typically 2% too large with Pr or Nd and 1 to 2% too small with Dy to Tm, against 0.5% too large with Y, La or Lu. Tb's filled 4f level can really lie above the anions' bands, and narrow the gap greatly. Tb₂O₃'s measured optical gap is 3.8 eV (quoted by Gillen et al., arXiv:1208.0503), while in our test HSE06 gave 5.1 with that shell frozen."], "structure": {"origin_choice": 2, "cell": {"a": 7.135, "c": 6.281}, "sites": [["Tb", "4a", 0, 0.75, 0.125], ["V", "4b", 0, 0.25, 0.375], ["O", "16h", 0, 0.0664, 0.2014]], "relaxed_in": "r²SCAN+D3", "starting_structure": "a measured one from the Crystallography Open Database", "before_relaxation": {"space_group": "I4_1/amd", "origin_choice": 2, "cell": {"a": 7.177, "c": 6.329}, "sites": [["Tb", "4a", 0, 0.75, 0.125], ["V", "4b", 0, 0.25, 0.375], ["O", "16h", 0, 0.065, 0.201]]}}, "values": {"volume_Å3_per_atom": 13.32, "density_g_per_cm3": 5.69, "band_gap_eV": 3.35, "least_direct_gap_eV": 3.35, "magnetic_order_without_4f_moments": "none"}, "measured": ["Measured at an unlisted temperature: a = 7.177 Å and c = 6.329 Å (Fuess and Kallel, Journal of Solid State Chemistry 5, 11, 1972; COD 1526059). The relaxed volume is 1.9% smaller. In the measured cell, the relaxed fractional coordinates put every atom within 0.01 Å of its measured place."], "notes_on_the_results": {"notes": ["Relaxed TbVO₄: space group I4_1/amd, 12 atoms in the primitive cell, 13.32 Å³ per atom, 5.69 g/cm³", "Neighbours: Tb has 8 O (4 at 2.31 and 4 at 2.43 Å) [distorted TbO₈ triangular dodecahedron]. V has 4 O at 1.70 Å [VO₄ tetrahedron, angles 100 to 114°]. O has 1 V at 1.70 Å and 2 Tb at 2.31 and 2.43 Å. The shortest Tb–V distance is 3.14 Å, Tb–Tb 3.90 Å and V–V 3.90 Å.", "Formation energy: −3.318 eV per atom, from hcp Tb (space group P6_3/mmc; taken without spin, though weak 5d moments would lower it by about 20 meV per atom), bcc V (space group Im-3m) and O₂ molecules.", "Magnetism: no moments survive from a start with parallel spins. Tb's 4f moment is left out, since its 4f electrons are held in the core.", "Band gap (r²SCAN+D3): 3.35 eV, direct, at Γ."]}, "run_times": {"this_calculation": ["Our DFT code, r²SCAN+D3 single point, 2 runs (12 atoms): 6 s (256 k-points) and 7 s (4×4×4 k-mesh, spin-polarised) on 4 vCPUs (AMD EPYC).", "Our DFT code, r²SCAN+D3 relaxation (12 atoms, 4×4×4 k-mesh, 6 steps): 8 s on 4 vCPUs (AMD EPYC).", "Our DFT code, r²SCAN+D3 single point with band energies, 3 runs (12 atoms, 4×4×4 k-mesh): from 6 s (bands at 60 k-points) to 15 s (bands at 9 k-points) on 4 vCPUs, summing to 30 s.", "s-dftd3, D3 dispersion energies at several volumes (12 atoms): 1 s on 4 vCPUs (Intel Xeon).", "Together these used 3.5 vCPU-minutes."]}}